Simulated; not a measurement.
{"formula": "Sr2Mg3Bi4", "space_group": "Cmce", "property": "electric field gradients and quadrupole couplings", "method": {"name": "r²SCAN+rVV10", "program": "dft", "known_error": "In our tests on 74 crystals, 83 quadrupole couplings of various elements lay typically 10% from the measured ones, and within 25% four times in five, though small ones can be far off."}, "notes": ["The gradients are for atoms at rest. Vzz is the tensor's principal value of largest size. A coupling is the size of eQVzz/h, for the isotope's tabulated quadrupole moment Q (Stone, IAEA, INDC(NDS)-0833, 2021, and for Bi arXiv:2503.19488). A site's number counts its element's sites in the structure's order. The gradients are calculated with harder PAW data than usual, which can change the gradients at elements other than Bi by about a tenth.", "Spin–orbit coupling is left out, which can move the gradients at and beside Bi. In our tests it moved some heavy elements' by next to nothing, and Bi's in Bi₂Se₃ by over half."], "caution": "Some of these results are doubtful; see the notes after them.", "values": {"sites": {"Sr": {"Vzz_1e21_V_per_m2": -0.34, "asymmetry": 0.57, "isotope": "87Sr", "quadrupole_coupling_size_MHz": 2.53, "highest_NQR_line_MHz": 0.411}, "Mg1": {"Vzz_1e21_V_per_m2": 1.67, "asymmetry": 0.65, "isotope": "25Mg", "quadrupole_coupling_size_MHz": 8.05, "highest_NQR_line_MHz": 2.26}, "Mg2": {"Vzz_1e21_V_per_m2": 1.51, "asymmetry": 0.35, "isotope": "25Mg", "quadrupole_coupling_size_MHz": 7.28, "highest_NQR_line_MHz": 2.13}, "Bi1": {"Vzz_1e21_V_per_m2": 82.8, "asymmetry": 0.06, "Vzz_axis": "along a", "isotope": "209Bi", "quadrupole_coupling_size_MHz": 845, "highest_NQR_line_MHz": 141}, "Bi2": {"Vzz_1e21_V_per_m2": -15.8, "asymmetry": 0.75, "Vzz_axis": "at 89° to its shortest bond (to Mg)", "isotope": "209Bi", "quadrupole_coupling_size_MHz": 161, "highest_NQR_line_MHz": 25.6}}}, "structure": {"cell": {"a": 6.831, "b": 17.216, "c": 8.996}, "sites": [["Sr", "8f", 0, 0.1161, 0.4175], ["Mg", "4a", 0, 0, 0], ["Mg", "8e", 0.25, 0.2853, 0.25], ["Bi", "8e", 0.25, 0.4539, 0.25], ["Bi", "8f", 0, 0.1888, 0.0588]], "relaxed_in": "r²SCAN+rVV10", "starting_structure": "a calculated one from the Alexandria database"}, "ground_state": {"method": "r²SCAN+rVV10", "program": "dft", "energy_above_hull_meV_per_atom": 63, "magnetic_order": "none"}, "notes_on_the_results": {"notes": ["At Bi2, a coarser mesh of k-points changes the gradient by 8%.", "By Löwdin's projections, Bi1's p orbital along the axis of Vzz holds 1.05 electrons, and the two across it 1.50 each on average; Bi2's p orbital along the axis of Vzz holds 1.48 electrons, and the two across it 1.41 each on average. These counts move charge from anions to cations, so they compare only between sites with like neighbours, and to about 0.03 electron. In our tests such counts followed large changes of a gradient, but not always those of about 10%.", "At Sr, Mg1 and Mg2, a coarser mesh of k-points may change the gradient by up to a quarter, or by 0.04 × 10²¹ V/m² where it is small."]}, "run_times": {"this_property": ["r²SCAN+rVV10 single point with electric field gradients, 2 runs (18 atoms, 800 eV cutoff): 66 s (160 k-points) and 2.2 min (384 k-points) on 16 vCPUs (Intel Xeon).", "r²SCAN+rVV10 single point (18 atoms, 160 k-points): 43 s on 16 vCPUs (Intel Xeon).", "Together these used 64 vCPU-minutes."]}}